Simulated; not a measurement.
{"formula": "Ba3Gd4O9", "space_group": "R3", "property": "band gap and magnetic moments under pressure", "method": {"name": "r²SCAN, from cells of slightly less and more volume with the shape and atoms relaxed, at 0 K", "program": "dft", "known_error": "In our tests of r²SCAN on nine mostly stiff crystals without moments, the gap's dE/d ln V was on average 1.0 eV from the measured one and its dE/dP 7 meV per GPa, though a soft crystal's error per GPa can be many times that, and those tests say nothing of a magnet's slopes."}, "notes": ["The remaining notes are on the crystal's structure and ground state.", "The gap in r²SCAN is typically 20 to 30% too narrow, by our tests.", "r²SCAN can choose the wrong magnetic order, or give one to a crystal that really has none."], "caution": "The crystal's structure or ground state is in some doubt; see the notes after the results.", "structure": {"cell": {"a": 6.165, "c": 25.827}, "sites": [["Ba", "3a", 0, 0, 0], ["Ba", "3a", 0, 0, 0.1676], ["Ba", "3a", 0, 0, 0.5784], ["Gd", "3a", 0, 0, 0.3024], ["Gd", "3a", 0, 0, 0.4282], ["Gd", "3a", 0, 0, 0.7397], ["Gd", "3a", 0, 0, 0.8661], ["O", "9b", 0.0151, 0.4304, 0.0289], ["O", "9b", 0.0939, 0.759, 0.9174], ["O", "9b", 0.1023, 0.3449, 0.4747]], "relaxed_in": "r²SCAN", "starting_structure": "a calculated one from the Open Quantum Materials Database"}, "values": {"gap_slope_with_pressure_meV_per_GPa": 19.3, "gap_slope_with_log_volume_eV": -2.02, "least_direct_gap_slope_with_log_volume_eV": -2.02, "log_moment_slope_with_log_volume": 0.02, "hydrostatic_bulk_modulus_GPa": 105}, "ground_state": {"method": "r²SCAN", "program": "dft", "energy_above_hull_meV_per_atom": 33, "band_gap_eV": 3.5, "magnetic_order": "ferrimagnetic", "kind_of_order_is_decided_in_this_method": false}, "notes_on_the_results": {"notes": ["With 2% less and more volume (steps of 0.02 in ln V), and the shape and atoms relaxed, in the same magnetic order, the pressure changes by +2.19 and −2.01 GPa, which is a bulk modulus of 105 GPa. Each 1% of volume changes a by 0.31% and c by 0.37%.", "The r²SCAN gap changes by +44 meV when squeezed and by −37 meV when stretched, so dE/d ln V is −2.02 eV and dE/dP is 19.3 meV per GPa.", "The gap stays direct, so the least direct gap has nearly the same slope.", "The integral of the spin density's size, which is 1.77 μB per atom, changes by −0.04% when squeezed and by +0.04% when stretched, so d ln m/d ln V is 0.02.", "The remaining notes are on the crystal's structure and ground state.", "The magnetic order is undecided, since the lowest states are too close to rank with confidence. Its opposed Gd moments are equal, as in an antiferromagnet, and it counts as ferrimagnetic only because no symmetry relates their sites."]}, "run_times": {"this_property": ["r²SCAN relaxation in a fixed cell, 5 runs (16 atoms, 196 k-points, spin-polarised): from 46 s (3 steps) to 75 s (6 steps) on 16 vCPUs (AMD EPYC), summing to 4.9 min.", "r²SCAN single point with band energies, 3 runs (16 atoms, 196 k-points, spin-polarised): from 29 s to 31 s (both of those: bands at 36 k-points) on 16 vCPUs (AMD EPYC), summing to 90 s.", "Together these used 1.7 vCPU-hours."]}}